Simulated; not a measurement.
{"formula": "RbGe", "space_group": "P-43n", "property": "orbital make-up of the electronic states", "method": {"name": "r²SCAN, with Löwdin's projections of the states", "program": "our DFT code", "known_error": "In our tests on 61 crystals, our DFT code and VASP agreed within 0.05 eV on a centre and 1 point on a share nine times in ten, but another choice of orbitals often changes a share by 10 to 60% of itself, and typically moves a centre by 0.1 eV, or by 0.3 for an early metal's d and 0.7 for a metal's p."}, "notes": ["Our DFT code projects the states on free atoms' orbitals, made orthogonal by Löwdin's method, and our own script averages over energy, so counts and shares are approximate.", "A shell's centre is the mean energy of the middle 80% of its filled states, over all its element's atoms, and its marks are the means around their 10% and 90% points. Its count includes its share of the bonds, so a formally empty shell has one too.", "Energies are from the valence-band top, and states are counted down to −17 eV. A shell may have gaps between its marks, so its centre is a mean and needn't be a level. Weight in a distant band can pull a mark far out, and the centre too.", "The shares of the highest filled and the lowest empty state are means over any states that are degenerate with them. Those within 0.3 eV can differ, since a flatter band nearby can outweigh that state.", "These states are calculated without spin–orbit coupling, which would split Rb 4p.", "The remaining notes are on the crystal's structure and ground state.", "The gap in r²SCAN is typically 20 to 30% too narrow, by our tests."], "caution": "Some of these results are doubtful; see the notes after them.", "values": {"filled_shells": {"Rb 4p": {"electrons_per_atom": 6.0, "centre_eV": -12.27, "lower_mark_eV": -12.6, "upper_mark_eV": -12.1}, "Ge 4s": {"electrons_per_atom": 1.6, "centre_eV": -7.01, "lower_mark_eV": -10.9, "upper_mark_eV": -3.9}, "Ge 4p": {"electrons_per_atom": 3.0, "centre_eV": -1.51, "lower_mark_eV": -7.2, "upper_mark_eV": -0.4}}, "shares_within_0.3_eV_of_the_valence_band_top_percent": {"Ge 4p": 93, "Ge 4s": 1, "the rest": 6}, "shares_within_0.3_eV_of_the_conduction_band_bottom_percent": {"Ge 4p": 24, "Ge 4s": 18, "the rest": 58}, "shares_of_the_highest_filled_state_percent": {"Ge 4p": 93, "Ge 4s": 1, "the rest": 5}, "shares_of_the_lowest_empty_state_percent": {"Ge 4p": 22, "Ge 4s": 18, "the rest": 61}}, "structure": {"cell": {"a": 13.243}, "sites": [["Rb", "8e", 0.1667, 0.1667, 0.1667], ["Rb", "24i", 0.0649, 0.1399, 0.6635], ["Ge", "8e", 0.4316, 0.4316, 0.4316], ["Ge", "24i", 0.0629, 0.4254, 0.6825]], "relaxed_in": "r²SCAN", "starting_structure": "a measured one from the Crystallography Open Database"}, "ground_state": {"method": "r²SCAN", "program": "our DFT code", "energy_above_hull_meV_per_atom": 0, "magnetic_order": "none"}, "notes_on_the_results": {"notes": ["The highest energy at which Rb 4p holds most of the states is −12.06 eV, and the next band begins 1.05 eV above that.", "The rest of the states lies in shells that aren't named, such as most elements' outer s, or in no orbital, as between the atoms. At the conduction-band bottom it is so large that the named shells are a poor description. Most metals' empty p shells aren't projected on, so their neighbours' counts and shares take in part of that weight."]}, "run_times": {"this_property": ["Our DFT code, r²SCAN single point with density of states (64 atoms, 3×3×3 k-mesh, 5×5×5 k-mesh for the density of states): 17 min on 16 vCPUs (Intel Xeon)."]}}